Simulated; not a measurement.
{"material": "amorphous Al₄₈Hf₄₂Si₅Zr₅ oxynitride with 33% N", "nominal_atomic_percent": {"Al": 19.12, "Hf": 16.73, "N": 19.86, "O": 40.31, "Si": 1.99, "Zr": 1.99}, "how_its_cells_were_made": "The learned potential PET-MAD-S 1.6 cooled 6 melts of about 99 atoms (starting temperature 4000 to 4500 K) at 89 to 98 K/ps, with its pressure corrected to DFT's, to 45% of their starting temperature, and then to 300 K in a few ps. VASP, in r²SCAN+rVV10 without spin, then relaxed each glass's atoms and volume at 0 K. Springs kept the hot anions from pairing. So fast a quench leaves more disorder than a real glass has, and the composition may really crystallise or unmix.", "cell": "Number 5 of 6. One cell's values scatter about the glass's.", "atoms_in_the_cell": {"Al": 20, "Hf": 16, "N": 20, "O": 40, "Si": 2, "Zr": 2}, "structure": {"method": "A learned potential's quench, last relaxed in r²SCAN+rVV10 by our DFT code.", "cubic_cell_side_angstrom": 10.687, "positions_angstrom": {"Al": [[7.23, 0.94, 7.51], [4.98, 10.1, 8.16], [2.89, 3.18, 5.47], [7.22, 5.65, 2.44], [5.92, 7.44, 6.64], [0.39, 2.55, 4.19], [0.21, 8.17, 7.28], [10.62, 7.69, 10.42], [6.82, 1.04, 10.35], [8.18, 3.39, 8.5], [5.39, 0.95, 5.34], [1.9, 0.25, 8.51], [6.38, 2.76, 3.21], [8.39, 5.54, 0.25], [2.73, 9.76, 6.23], [3.31, 1.22, 3.35], [4.18, 2.44, 1.12], [0.7, 8.84, 4.46], [3.32, 5.17, 8.26], [8.28, 0.83, 3.59]], "Hf": [[2.99, 7.99, 9.02], [0.97, 3.19, 8.35], [4.78, 8.63, 3.77], [4.08, 4.78, 2.65], [1.51, 4.82, 0.59], [10.3, 0.27, 6.25], [2.2, 7.36, 2.31], [8.99, 6.3, 8.31], [1.5, 1.56, 0.51], [8.37, 7.74, 5.02], [3.24, 6.39, 5.43], [9.25, 2.59, 1.04], [5.66, 5.32, 10.19], [4.07, 2.36, 8.0], [7.63, 8.56, 1.5], [10.09, 5.08, 3.21]], "N": [[2.61, 3.39, 1.41], [7.58, 5.0, 9.33], [0.38, 4.14, 5.05], [9.62, 8.82, 0.75], [6.89, 6.59, 0.82], [3.03, 0.82, 1.61], [9.83, 8.28, 8.79], [8.63, 9.79, 3.08], [8.6, 4.57, 1.77], [9.71, 4.24, 7.67], [8.31, 2.03, 9.91], [10.23, 0.77, 1.37], [2.64, 3.69, 7.19], [1.73, 9.15, 7.68], [2.59, 1.87, 9.38], [0.74, 1.37, 7.4], [4.09, 6.75, 3.43], [3.86, 9.71, 9.69], [0.6, 6.05, 2.02], [10.01, 8.82, 5.71]], "O": [[0.24, 3.17, 10.49], [10.63, 6.41, 6.96], [9.74, 1.36, 4.61], [6.4, 8.22, 5.03], [1.44, 10.27, 5.16], [4.63, 2.49, 2.98], [3.35, 9.0, 2.27], [7.74, 1.99, 2.31], [6.81, 1.5, 4.45], [5.9, 9.31, 2.15], [1.9, 4.88, 9.33], [1.57, 7.33, 4.37], [9.13, 5.77, 5.06], [9.89, 6.08, 10.24], [4.29, 0.06, 4.27], [4.43, 2.31, 5.88], [0.64, 9.15, 2.74], [4.76, 4.01, 8.83], [8.11, 7.04, 3.11], [3.19, 4.55, 4.45], [5.22, 3.98, 0.91], [10.64, 3.18, 2.61], [2.09, 2.04, 4.33], [0.73, 0.03, 9.87], [7.29, 2.61, 7.23], [3.56, 0.26, 7.31], [7.44, 10.07, 10.64], [5.44, 1.27, 0.67], [7.68, 7.11, 6.94], [6.09, 10.65, 6.58], [4.22, 6.38, 9.38], [5.15, 8.41, 7.85], [3.69, 8.5, 5.5], [8.77, 0.08, 7.66], [6.18, 4.54, 3.32], [3.18, 5.94, 1.2], [4.98, 6.04, 6.29], [2.63, 6.6, 7.39], [5.91, 0.85, 8.81], [1.69, 7.7, 10.57]], "Si": [[10.04, 9.89, 2.04], [10.18, 4.98, 6.16]], "Zr": [[9.43, 10.26, 9.75], [4.36, 10.11, 0.89]]}}, "density": {"method": "The volume that VASP's r²SCAN+rVV10 gave after the learned potential's quench.", "known_error": "It was 4% from the measured density (root mean square) in 45 oxide glasses and dense films.", "g_per_cm3": 6.2}, "thermal_conductivity": {"method": "Calculated by the harmonic theory of Allen and Feldman, in r²SCAN+rVV10 without spin, by our plane-wave PAW DFT code. That relaxed the cell's atoms again at its volume, to 0.003 eV/Å, and found its force constants by perturbation theory, at 500 eV and Γ. They were interpolated to 4×4×4 wavevectors, with the long-ranged forces of the Born charges. A mode's diffusivity sums its couplings to the others by the heat flux, and we gave that sum's delta function a Gaussian's standard deviation of 1.4 meV, which is four spacings of the lower half of the modes. The modes have Bose–Einstein statistics, and the structure is frozen at every temperature. Anharmonicity, the long free paths of sound waves, any electrons' heat and a film's interfaces are left out.", "known_error": "It usually reads low, and it failed its check on films. For about 55 bulk oxide glasses at room temperature, it gave a median 0.8 of the measured value, and 0.65 to 1.1 for eight in ten. About a quarter of those were measured as diffusivities, which we multiplied by our own heat capacities. For 19 oxide and nitride films the median was 0.8 too, but that range was 0.5 to 1.6, and it predicted the changes between one laboratory's films no better than assuming none. In–Zn and In–Ga–Zn oxides read 0.45 to 0.75, and no oxide of Hf or Zr could be checked. Other temperatures are nearly unchecked, and the cold values can be much lower still, as Si₃N₄'s was at 100 K.", "at_300_k_w_per_m_k": 0.787, "along_x_y_and_z_at_300_k_w_per_m_k": [0.77, 0.801, 0.79], "by_temperature_w_per_m_k": {"100 K": 0.337, "150 K": 0.493, "200 K": 0.619, "250 K": 0.715, "300 K": 0.787, "400 K": 0.882, "500 K": 0.937, "600 K": 0.971}}, "dielectric_response": {"method": "Perturbation theory in r²SCAN+rVV10 by our DFT code, on a shifted 2×2×2 mesh, with the ions' part from the harmonic modes at Γ. One soft mode can dominate that part in a cell.", "known_error": "These weren't themselves checked against measurements. In 356 oxide cells both constants were a median 2% above those of a method in VASP, whose static constant erred by about 25% against measured oxides. That one was 1.6 to 1.8 times too high for five of nine films with much La or Zr, and only 0.4 to 0.6 of the four highest measured constants, those of Nb₂O₅, SrTa₂O₆, LaLuO₃ and a bismuth borate.", "electronic_dielectric_constant": 4.27, "static_dielectric_constant": 14.7, "mean_born_charges_e": {"Al": 2.8, "Hf": 4.66, "N": -2.76, "O": -2.27, "Si": 3.06, "Zr": 4.63}}, "run_times": ["r²SCAN+rVV10 relaxation, perturbation theory with a field and Allen–Feldman sums in our DFT code (100 atoms): 581 s on 16 vCPUs (AMD EPYC)."]}